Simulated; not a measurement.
{"formula": "TaW7", "space_group": "R-3m", "property": "electric field gradients and quadrupole couplings", "method": {"name": "r²SCAN", "program": "dft", "known_error": "In our tests on 74 crystals, 83 quadrupole couplings of various elements lay typically 10% from the measured ones, and within 25% four times in five, though small ones can be far off."}, "notes": ["The gradients are for atoms at rest. Vzz is the tensor's principal value of largest size. A coupling is the size of eQVzz/h, for the isotope's tabulated quadrupole moment Q (Stone, IAEA, INDC(NDS)-0833, 2021). A site's number counts its element's sites in the structure's order.", "Spin–orbit coupling is left out, which can move the gradients at and beside Ta and W. In our tests it moved some heavy elements' by next to nothing, and Bi's in Bi₂Se₃ by over half.", "We haven't compared a gradient at W1, W2 and W3 with measurement, so the known error doesn't cover it."], "caution": "Some of these results are doubtful; see the notes after them.", "structure": {"cell": {"a": 8.995, "c": 11.027}, "sites": [["Ta", "6c", 0, 0, 0.1264], ["W", "6c", 0, 0, 0.3764], ["W", "18h", 0.1659, 0.8341, 0.4579], ["W", "18h", 0.166, 0.834, 0.708]], "relaxed_in": "r²SCAN", "starting_structure": "a calculated one from the Alexandria database"}, "values": {"sites": {"Ta": {"Vzz_1e21_V_per_m2": 3.58, "asymmetry": 0.0, "Vzz_axis": "along c (along its bonds to Ta and W)", "isotope": "181Ta", "quadrupole_coupling_size_MHz": 274, "highest_NQR_line_MHz": 58.8}, "W1": {"Vzz_1e21_V_per_m2": 1.94, "asymmetry": 0.0}, "W2": {"Vzz_1e21_V_per_m2": 2.36, "asymmetry": 0.33}, "W3": {"Vzz_1e21_V_per_m2": -5.87, "asymmetry": 0.43}}}, "ground_state": {"method": "r²SCAN", "program": "dft", "energy_above_hull_meV_per_atom": 5, "magnetic_order": "none"}, "notes_on_the_results": {"notes": ["By Löwdin's projections, Ta's d orbitals hold 4.14 electrons, and dxy + dx²−y² − (dxz + dyz)/2 − dz² is −0.02, with z along the axis of Vzz. These counts move charge from anions to cations, so they compare only between sites with like neighbours, and to about 0.03 electron. A positive imbalance makes Vzz more positive, but uneven p orbitals, which aren't counted, often outweigh it.", "At W1, W2 and W3, a coarser mesh of k-points may change the gradient by up to a quarter, or by 0.04 × 10²¹ V/m² where it is small."]}, "run_times": {"this_property": ["r²SCAN single point with electric field gradients, 2 runs (16 atoms): 9 s (500 k-points) and 11 s (686 k-points) on 16 vCPUs (AMD EPYC).", "r²SCAN single point (16 atoms, 500 k-points): 13 s on 16 vCPUs (AMD EPYC).", "Together these used 8.8 vCPU-minutes."]}}